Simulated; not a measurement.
{"series": "Wet etching of Hf(OH)₃–OHf(OH)₃, with 3 further water molecules", "what_changes": "the etchant", "about": "These values are gathered from the members' own records, and the series may have further members that aren't given here. A pair of members is compared in the methods that have both. The methods disagree on it if two put it in opposite orders, each by more than any stated margin, and it's otherwise too close to tell if one is within that margin. Signs are counted likewise. A percentage is null where the mean size is within the margin. Agreement between methods doesn't show that they're right.", "quantities": [{"quantity": "the free-energy barrier at 25 °C, in kJ/mol, as the largest rise from the separate reactants, their complex or an intermediate", "methods_and_checks": ["Each cluster is a free molecule, whose name gives the bond that breaks after a dash, or as atoms 1 and 2 of its SMILES, and one step's rate isn't a film's etch rate. The functionals' values are def2-TZVPD single points by PySCF 2.15.1, in SMD water unless another continuum is named, on B3LYP-D4's structures, which a learned potential proposed, and with B3LYP-D4's vibrations. Any CCSD(T) is Psi4 1.11's DLPNO, with MP2's correction to the basis limit and ωB97M-V's solvation. The separate reactants are the cluster alone, and the etchant with its waters, each at 1 mol/L but for water, which is pure. Every method's barrier is along the path whose top is the lowest found by ωB97M-V, though it may start from a minimum beside that path, and every method's highest free energy is on that same path, which needn't be the lowest by the other methods. These calculations missed their check against measurements. ωB97M-V's barriers are 13 kJ/mol (17%) off on average for molecules in water, and order 49 of 53 clearly different pairs rightly, but its differences are about as far off as the measured ones are large. Against films' etch rates it's 27 kJ/mol (30%) off for Si, Ge and their compounds, and 44 (54%) too low for metals' oxides. It orders only 24 of 35 clear pairs of films rightly, and wrongly makes nitride faster than silica in dilute HF, and Ge slower than Si in H₂O₂.", "A metal starts with at most four neighbours here, fewer than it has in many solids, and so may react far more easily than its film. Its levels include its uptake of water, which is taken to be fast, so they aren't like for like with a nonmetal's. It can take up only the case's own few waters, which it shares with any second metal, so it may still have too few.", {"for": ["OH⁻", "H₃O⁺ (hydrolysis)", "water, helped by NH₃"], "about": "Water's own path also runs in such a bath, so a barrier above water's doesn't mean that this etchant slows the step."}, {"for": ["two HF", "HF with H₃O⁺", "HF₂⁻ with NH₄⁺", "H₂SO₄", "HCl", "HBr"], "about": "The etchant's parts start together, and the cost of bringing them together from a dilute bath is left out."}], "members": [{"member": "water", "note": "Hydrolysis.", "ωB97M-V": 65.8, "PBE0-D3(BJ)": 59.5, "r²SCAN-D4": 59.6, "LC-ωPBE-D3(BJ)": 65.4, "ωB97M-V in C-PCM": 67.3}, {"member": "OH⁻", "note": "Hydrolysis.", "ωB97M-V": 55.5, "PBE0-D3(BJ)": 48.6, "r²SCAN-D4": 48.5, "LC-ωPBE-D3(BJ)": 56.0, "ωB97M-V in C-PCM": 60.8}, {"member": "H₃O⁺ (hydrolysis)", "note": "Hydrolysis.", "ωB97M-V": 69.6, "PBE0-D3(BJ)": 60.2, "r²SCAN-D4": 61.1, "LC-ωPBE-D3(BJ)": 67.6, "ωB97M-V in C-PCM": 81.9}, {"member": "HF", "note": "Binding first.", "ωB97M-V": 58.2, "PBE0-D3(BJ)": 49.6, "r²SCAN-D4": 50.5, "LC-ωPBE-D3(BJ)": 57.1, "ωB97M-V in C-PCM": 69.4}, {"member": "F⁻", "note": "Binding first.", "ωB97M-V": 58.9, "PBE0-D3(BJ)": 52.9, "r²SCAN-D4": 53.7, "LC-ωPBE-D3(BJ)": 59.5, "ωB97M-V in C-PCM": 65.1}, {"member": "HF₂⁻", "note": "Binding first.", "ωB97M-V": 60.6, "PBE0-D3(BJ)": 55.4, "r²SCAN-D4": 56.6, "LC-ωPBE-D3(BJ)": 62.8, "ωB97M-V in C-PCM": 68.3}, {"member": "two HF", "note": "Binding first. Its zero leaves out the coming together of HF and HF from a dilute bath, whose free energy is +4 kJ/mol by ωB97M-V at 1 mol/L, from three waters round each.", "ωB97M-V": 60.6, "PBE0-D3(BJ)": 53.7, "r²SCAN-D4": 53.5, "LC-ωPBE-D3(BJ)": 60.9, "ωB97M-V in C-PCM": 76.7}, {"member": "HF with H₃O⁺", "note": "Binding first. Its zero leaves out the coming together of HF and H₃O⁺ from a dilute bath, whose free energy is +21 kJ/mol by ωB97M-V at 1 mol/L, from three waters round each.", "ωB97M-V": 51.6, "PBE0-D3(BJ)": 55.9, "r²SCAN-D4": 49.6, "LC-ωPBE-D3(BJ)": 55.2, "ωB97M-V in C-PCM": 49.6}, {"member": "HF₂⁻ with NH₄⁺", "note": "Binding first. Its zero leaves out the coming together of HF₂⁻ and NH₄⁺ from a dilute bath, whose free energy is +11 kJ/mol by ωB97M-V at 1 mol/L, from three waters round each.", "ωB97M-V": 52.7, "PBE0-D3(BJ)": 50.9, "r²SCAN-D4": 47.0, "LC-ωPBE-D3(BJ)": 52.1, "ωB97M-V in C-PCM": 53.6}, {"member": "H₃PO₄", "note": "Binding first.", "ωB97M-V": 54.5, "PBE0-D3(BJ)": 49.5, "r²SCAN-D4": 48.7, "LC-ωPBE-D3(BJ)": 52.7, "ωB97M-V in C-PCM": 57.5}, {"member": "H₂PO₄⁻", "note": "Binding first.", "ωB97M-V": 43.7, "PBE0-D3(BJ)": 37.9, "r²SCAN-D4": 39.1, "LC-ωPBE-D3(BJ)": 43.1, "ωB97M-V in C-PCM": 59.1}, {"member": "H₂SO₄", "note": "Binding first. Its zero leaves out the coming together of HSO₄⁻ and H₃O⁺ from a dilute bath, whose free energy is +21 kJ/mol by ωB97M-V at 1 mol/L, from three waters round each.", "ωB97M-V": 58.5, "PBE0-D3(BJ)": 51.1, "r²SCAN-D4": 52.3, "LC-ωPBE-D3(BJ)": 58.1}, {"member": "HCl", "note": "Binding first. Its zero leaves out the coming together of Cl⁻ and H₃O⁺ from a dilute bath, whose free energy is +22 kJ/mol by ωB97M-V at 1 mol/L, from three waters round each.", "ωB97M-V": 57.1, "PBE0-D3(BJ)": 50.0, "r²SCAN-D4": 49.6, "LC-ωPBE-D3(BJ)": 57.2, "ωB97M-V in C-PCM": 61.7}, {"member": "HBr", "note": "Binding first. Its zero leaves out the coming together of Br⁻ and H₃O⁺ from a dilute bath, whose free energy is +25 kJ/mol by ωB97M-V at 1 mol/L, from three waters round each.", "ωB97M-V": 58.7, "PBE0-D3(BJ)": 49.3, "r²SCAN-D4": 50.2, "LC-ωPBE-D3(BJ)": 57.7, "ωB97M-V in C-PCM": 62.1}, {"member": "Cl⁻", "note": "Binding first.", "ωB97M-V": 64.1, "PBE0-D3(BJ)": 56.5, "r²SCAN-D4": 57.5, "LC-ωPBE-D3(BJ)": 64.7, "ωB97M-V in C-PCM": 72.2}, {"member": "NH₃", "note": "Binding first.", "ωB97M-V": 68.0, "PBE0-D3(BJ)": 60.1, "r²SCAN-D4": 62.1, "LC-ωPBE-D3(BJ)": 68.0, "ωB97M-V in C-PCM": 79.0}, {"member": "water, helped by NH₃", "note": "Hydrolysis.", "ωB97M-V": 58.7, "PBE0-D3(BJ)": 52.5, "r²SCAN-D4": 53.6, "LC-ωPBE-D3(BJ)": 58.8, "ωB97M-V in C-PCM": 69.4}, {"member": "NH₂OH, by its O", "note": "Binding first.", "ωB97M-V": 56.6, "PBE0-D3(BJ)": 46.8, "r²SCAN-D4": 49.4, "LC-ωPBE-D3(BJ)": 53.0, "ωB97M-V in C-PCM": 64.7}, {"member": "HO₂⁻, keeping its O–O bond", "note": "Binding first.", "ωB97M-V": 47.3, "PBE0-D3(BJ)": 36.7, "r²SCAN-D4": 40.8, "LC-ωPBE-D3(BJ)": 44.7, "ωB97M-V in C-PCM": 48.0}, {"member": "H₂O₂, keeping its O–O bond", "note": "Binding first.", "ωB97M-V": 59.3, "PBE0-D3(BJ)": 47.0, "r²SCAN-D4": 50.5, "LC-ωPBE-D3(BJ)": 57.4, "ωB97M-V in C-PCM": 71.6}, {"member": "acetic acid", "note": "Binding first.", "ωB97M-V": 54.8, "PBE0-D3(BJ)": 47.6, "r²SCAN-D4": 47.0, "LC-ωPBE-D3(BJ)": 54.3, "ωB97M-V in C-PCM": 68.3}, {"member": "oxalic acid", "note": "Binding first.", "ωB97M-V": 53.4, "PBE0-D3(BJ)": 57.9, "r²SCAN-D4": 53.2, "LC-ωPBE-D3(BJ)": 54.0, "ωB97M-V in C-PCM": 54.5}]}, {"quantity": "the path's highest free energy above the separate reactants at 25 °C, in kJ/mol", "methods_and_checks": ["Each cluster is a free molecule, whose name gives the bond that breaks after a dash, or as atoms 1 and 2 of its SMILES, and one step's rate isn't a film's etch rate. The functionals' values are def2-TZVPD single points by PySCF 2.15.1, in SMD water unless another continuum is named, on B3LYP-D4's structures, which a learned potential proposed, and with B3LYP-D4's vibrations. Any CCSD(T) is Psi4 1.11's DLPNO, with MP2's correction to the basis limit and ωB97M-V's solvation. The separate reactants are the cluster alone, and the etchant with its waters, each at 1 mol/L but for water, which is pure. Every method's barrier is along the path whose top is the lowest found by ωB97M-V, though it may start from a minimum beside that path, and every method's highest free energy is on that same path, which needn't be the lowest by the other methods. These calculations missed their check against measurements. ωB97M-V's barriers are 13 kJ/mol (17%) off on average for molecules in water, and order 49 of 53 clearly different pairs rightly, but its differences are about as far off as the measured ones are large. Against films' etch rates it's 27 kJ/mol (30%) off for Si, Ge and their compounds, and 44 (54%) too low for metals' oxides. It orders only 24 of 35 clear pairs of films rightly, and wrongly makes nitride faster than silica in dilute HF, and Ge slower than Si in H₂O₂.", "A metal starts with at most four neighbours here, fewer than it has in many solids, and so may react far more easily than its film. Its levels include its uptake of water, which is taken to be fast, so they aren't like for like with a nonmetal's. It can take up only the case's own few waters, which it shares with any second metal, so it may still have too few.", {"for": ["OH⁻", "H₃O⁺ (hydrolysis)", "water, helped by NH₃"], "about": "Water's own path also runs in such a bath, so a barrier above water's doesn't mean that this etchant slows the step."}, {"for": ["two HF", "HF with H₃O⁺", "HF₂⁻ with NH₄⁺", "H₂SO₄", "HCl", "HBr"], "about": "The etchant's parts start together, and the cost of bringing them together from a dilute bath is left out."}], "members": [{"member": "water", "ωB97M-V": -47.6, "PBE0-D3(BJ)": -23.0, "r²SCAN-D4": -44.7, "LC-ωPBE-D3(BJ)": -44.4, "ωB97M-V in C-PCM": -89.4}, {"member": "OH⁻", "ωB97M-V": -95.5, "PBE0-D3(BJ)": -65.9, "r²SCAN-D4": -88.1, "LC-ωPBE-D3(BJ)": -86.3, "ωB97M-V in C-PCM": -148.0}, {"member": "H₃O⁺ (hydrolysis)", "ωB97M-V": -69.9, "PBE0-D3(BJ)": -45.6, "r²SCAN-D4": -62.9, "LC-ωPBE-D3(BJ)": -65.8, "ωB97M-V in C-PCM": -104.2}, {"member": "HF", "ωB97M-V": -73.8, "PBE0-D3(BJ)": -45.0, "r²SCAN-D4": -67.1, "LC-ωPBE-D3(BJ)": -68.9, "ωB97M-V in C-PCM": -94.9}, {"member": "F⁻", "ωB97M-V": -59.9, "PBE0-D3(BJ)": -35.4, "r²SCAN-D4": -56.5, "LC-ωPBE-D3(BJ)": -55.0, "ωB97M-V in C-PCM": -110.7}, {"member": "HF₂⁻", "ωB97M-V": -69.6, "PBE0-D3(BJ)": -44.6, "r²SCAN-D4": -68.6, "LC-ωPBE-D3(BJ)": -60.7, "ωB97M-V in C-PCM": -115.7}, {"member": "two HF", "ωB97M-V": -96.3, "PBE0-D3(BJ)": -68.3, "r²SCAN-D4": -90.1, "LC-ωPBE-D3(BJ)": -90.6, "ωB97M-V in C-PCM": -118.6}, {"member": "HF with H₃O⁺", "ωB97M-V": -124.3, "PBE0-D3(BJ)": -83.8, "r²SCAN-D4": -105.5, "LC-ωPBE-D3(BJ)": -114.9, "ωB97M-V in C-PCM": -155.5}, {"member": "HF₂⁻ with NH₄⁺", "ωB97M-V": -77.7, "PBE0-D3(BJ)": -56.9, "r²SCAN-D4": -78.9, "LC-ωPBE-D3(BJ)": -77.0}, {"member": "H₃PO₄", "ωB97M-V": -94.5, "PBE0-D3(BJ)": -80.1, "r²SCAN-D4": -96.0, "LC-ωPBE-D3(BJ)": -98.9, "ωB97M-V in C-PCM": -116.0}, {"member": "H₂PO₄⁻", "ωB97M-V": -87.3, "PBE0-D3(BJ)": -69.3, "r²SCAN-D4": -86.2, "LC-ωPBE-D3(BJ)": -89.9, "ωB97M-V in C-PCM": -124.0}, {"member": "H₂SO₄", "ωB97M-V": -126.7, "PBE0-D3(BJ)": -99.2, "r²SCAN-D4": -113.3, "LC-ωPBE-D3(BJ)": -123.1}, {"member": "HCl", "ωB97M-V": -90.5, "PBE0-D3(BJ)": -61.8, "r²SCAN-D4": -77.1, "LC-ωPBE-D3(BJ)": -86.5, "ωB97M-V in C-PCM": -136.5}, {"member": "HBr", "ωB97M-V": -77.8, "PBE0-D3(BJ)": -52.5, "r²SCAN-D4": -66.3, "LC-ωPBE-D3(BJ)": -75.5, "ωB97M-V in C-PCM": -122.0}, {"member": "Cl⁻", "ωB97M-V": -31.0, "PBE0-D3(BJ)": -10.9, "r²SCAN-D4": -31.5, "LC-ωPBE-D3(BJ)": -26.6, "ωB97M-V in C-PCM": -81.4}, {"member": "NH₃", "ωB97M-V": -47.9, "PBE0-D3(BJ)": -26.4, "r²SCAN-D4": -44.0, "LC-ωPBE-D3(BJ)": -45.2, "ωB97M-V in C-PCM": -86.1}, {"member": "water, helped by NH₃", "ωB97M-V": -70.2, "PBE0-D3(BJ)": -48.4, "r²SCAN-D4": -69.9, "LC-ωPBE-D3(BJ)": -70.2, "ωB97M-V in C-PCM": -109.3}, {"member": "NH₂OH, by its O", "ωB97M-V": -64.0, "PBE0-D3(BJ)": -44.4, "r²SCAN-D4": -64.9, "LC-ωPBE-D3(BJ)": -65.2, "ωB97M-V in C-PCM": -98.1}, {"member": "HO₂⁻, keeping its O–O bond", "ωB97M-V": -98.3, "PBE0-D3(BJ)": -73.8, "r²SCAN-D4": -92.3, "LC-ωPBE-D3(BJ)": -88.7, "ωB97M-V in C-PCM": -149.0}, {"member": "H₂O₂, keeping its O–O bond", "ωB97M-V": -62.9, "PBE0-D3(BJ)": -43.1, "r²SCAN-D4": -71.4, "LC-ωPBE-D3(BJ)": -57.0, "ωB97M-V in C-PCM": -95.3}, {"member": "acetic acid", "ωB97M-V": -84.2, "PBE0-D3(BJ)": -63.5, "r²SCAN-D4": -81.1, "LC-ωPBE-D3(BJ)": -83.5, "ωB97M-V in C-PCM": -104.9}, {"member": "oxalic acid", "ωB97M-V": -108.2, "PBE0-D3(BJ)": -87.4, "r²SCAN-D4": -104.5, "LC-ωPBE-D3(BJ)": -108.0, "ωB97M-V in C-PCM": -118.1}]}, {"quantity": "the free energy of the whole reaction with the neutral reagent, between separate molecules with no explicit water at 25 °C, in kJ/mol", "methods_and_checks": ["Each cluster is a free molecule, whose name gives the bond that breaks after a dash, or as atoms 1 and 2 of its SMILES, and one step's rate isn't a film's etch rate. The functionals' values are def2-TZVPD single points by PySCF 2.15.1, in SMD water unless another continuum is named, on B3LYP-D4's structures, which a learned potential proposed, and with B3LYP-D4's vibrations. Any CCSD(T) is Psi4 1.11's DLPNO, with MP2's correction to the basis limit and ωB97M-V's solvation. The separate reactants are the cluster alone, and the etchant with its waters, each at 1 mol/L but for water, which is pure.", "Against eight measured equilibria, ωB97M-V's net reactions are 28 kJ/mol (109%) too favourable for the four in which HF replaces a borate's OH, and 6 (47%) off on average for the rest.", {"for": ["HF"], "about": "Against the NBS tables (Wagman et al., J. Phys. Chem. Ref. Data 11, Suppl. 2, 1982), ωB97M-V in SMD hydrates a lone HF 14 kJ/mol (43%) too weakly, and a water 4 kJ/mol (16%) too strongly, which by itself makes the side with HF too high."}], "members": [{"member": "water", "ωB97M-V": 4.7, "PBE0-D3(BJ)": 6.4, "r²SCAN-D4": 6.4, "LC-ωPBE-D3(BJ)": 4.1, "CCSD(T)": 12.6, "ωB97M-V in C-PCM": 1.8}, {"member": "HF", "ωB97M-V": -49.7, "PBE0-D3(BJ)": -47.3, "r²SCAN-D4": -50.1, "LC-ωPBE-D3(BJ)": -52.9, "CCSD(T)": -40.8, "ωB97M-V in C-PCM": -46.7}, {"member": "H₃PO₄", "ωB97M-V": -20.6, "PBE0-D3(BJ)": -20.7, "r²SCAN-D4": -17.9, "LC-ωPBE-D3(BJ)": -24.4, "CCSD(T)": -14.8, "ωB97M-V in C-PCM": -9.7}, {"member": "H₂SO₄", "note": "The form of O=S(=O)(O)[O][Hf]([OH])([OH])[OH] that is used has O(S) and OH₂(Hf) in place of the named form's OH(Hf) and OH(S), since none was found that is clearly lower by ωB97M-V.", "ωB97M-V": -30.7, "PBE0-D3(BJ)": -30.5, "r²SCAN-D4": -25.9, "LC-ωPBE-D3(BJ)": -36.6, "CCSD(T)": -21.7, "ωB97M-V in C-PCM": 9.6}, {"member": "HCl", "ωB97M-V": -36.9, "PBE0-D3(BJ)": -39.5, "r²SCAN-D4": -37.0, "LC-ωPBE-D3(BJ)": -36.1, "CCSD(T)": -29.2, "ωB97M-V in C-PCM": -39.4}, {"member": "HBr", "ωB97M-V": -34.9, "PBE0-D3(BJ)": -38.7, "r²SCAN-D4": -34.7, "LC-ωPBE-D3(BJ)": -34.2, "CCSD(T)": -28.4, "ωB97M-V in C-PCM": -38.9}, {"member": "NH₃", "ωB97M-V": 75.7, "PBE0-D3(BJ)": 75.1, "r²SCAN-D4": 79.5, "LC-ωPBE-D3(BJ)": 76.0, "CCSD(T)": 84.1, "ωB97M-V in C-PCM": 71.3}, {"member": "NH₂OH, by its O", "ωB97M-V": -9.8, "PBE0-D3(BJ)": -10.5, "r²SCAN-D4": -13.6, "LC-ωPBE-D3(BJ)": -12.5, "CCSD(T)": -6.1, "ωB97M-V in C-PCM": -18.2}, {"member": "H₂O₂, keeping its O–O bond", "ωB97M-V": 2.9, "PBE0-D3(BJ)": 7.6, "r²SCAN-D4": -0.2, "LC-ωPBE-D3(BJ)": 6.7, "CCSD(T)": 5.5, "ωB97M-V in C-PCM": -2.2}, {"member": "acetic acid", "ωB97M-V": 5.4, "PBE0-D3(BJ)": 6.8, "r²SCAN-D4": 8.1, "LC-ωPBE-D3(BJ)": 3.9, "CCSD(T)": 13.1, "ωB97M-V in C-PCM": 8.2}, {"member": "oxalic acid", "ωB97M-V": -2.2, "PBE0-D3(BJ)": -3.9, "r²SCAN-D4": -1.6, "LC-ωPBE-D3(BJ)": -5.6, "CCSD(T)": 4.8, "ωB97M-V in C-PCM": 10.7}], "agreement": {"margin": 4.0, "all methods": {"on_each_member's_sign": {"agree": 6, "disagree": 2, "too_close_to_tell": 3}, "on_each_pair's_order": {"agree": 39, "disagree": 7, "too_close_to_tell": 9}}, "PBE0-D3(BJ) against ωB97M-V": {"on_each_member's_sign": {"agree": 9, "disagree": 0, "too_close_to_tell": 2}, "on_each_pair's_order": {"agree": 51, "disagree": 0, "too_close_to_tell": 4}, "mean_difference": 0.0818, "mean_absolute_difference_as_percent_of_the_mean_size": 7.3, "mean_absolute_difference_in_changes_between_members_as_percent_of_their_mean_size": 7.8}, "r²SCAN-D4 against ωB97M-V": {"on_each_member's_sign": {"agree": 9, "disagree": 0, "too_close_to_tell": 2}, "on_each_pair's_order": {"agree": 50, "disagree": 0, "too_close_to_tell": 5}, "mean_difference": 0.827, "mean_absolute_difference_as_percent_of_the_mean_size": 8.7, "mean_absolute_difference_in_changes_between_members_as_percent_of_their_mean_size": 8.7}, "LC-ωPBE-D3(BJ) against ωB97M-V": {"on_each_member's_sign": {"agree": 8, "disagree": 0, "too_close_to_tell": 3}, "on_each_pair's_order": {"agree": 49, "disagree": 0, "too_close_to_tell": 6}, "mean_difference": -1.41, "mean_absolute_difference_as_percent_of_the_mean_size": 9.8, "mean_absolute_difference_in_changes_between_members_as_percent_of_their_mean_size": 8.8}, "CCSD(T) against ωB97M-V": {"on_each_member's_sign": {"agree": 9, "disagree": 0, "too_close_to_tell": 2}, "on_each_pair's_order": {"agree": 50, "disagree": 0, "too_close_to_tell": 5}, "mean_difference": 6.84, "mean_absolute_difference_as_percent_of_the_mean_size": 27.5, "mean_absolute_difference_in_changes_between_members_as_percent_of_their_mean_size": 6.4}, "ωB97M-V in C-PCM against ωB97M-V": {"on_each_member's_sign": {"agree": 7, "disagree": 1, "too_close_to_tell": 3}, "on_each_pair's_order": {"agree": 41, "disagree": 7, "too_close_to_tell": 7}, "mean_difference": 3.87, "mean_absolute_difference_as_percent_of_the_mean_size": 35.5, "mean_absolute_difference_in_changes_between_members_as_percent_of_their_mean_size": 38.1}}}]}